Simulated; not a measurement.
{"formula": "Cs2KCrCl6", "space_group": "Fm-3m", "property": "orbital make-up of the electronic states", "method": {"name": "r²SCAN+U+rVV10 (U = 1 eV on Cr), with Löwdin's projections of the states", "program": "our DFT code", "known_error": "In our tests on eleven compounds of Cr to Ni, VASP's U, which acts on other orbitals than our DFT code's, gave the d states 1 to 9 points more of the valence edge, in one made the lowest empty state another band's, and moved the d states' centre up by up to 0.4 eV and the anion's p down by up to 0.6 in the five where those were compared, while another choice of orbitals often changes a share by 10 to 60% of itself."}, "notes": ["Our DFT code projects the states on free atoms' orbitals, made orthogonal by Löwdin's method, and our own script averages over energy, so counts and shares are approximate.", "A shell's centre is the mean energy of the middle 80% of its filled states, over all its element's atoms, and its marks are the means around their 10% and 90% points. Its count includes its share of the bonds, so a formally empty shell has one too.", "Energies are from the valence-band top, and states are counted down to −17 eV. A shell may have gaps between its marks, so its centre is a mean and needn't be a level. Weight in a distant band can pull a mark far out, and the centre too.", "The U lowers the filled states of the shell that it acts on and raises the empty ones, so these figures depend on its size.", "The shares of the highest filled and the lowest empty state are means over any states that are degenerate with them. Those within 0.3 eV can differ, since a flatter band nearby can outweigh that state.", "The rest of the states lies in shells that aren't named, such as most elements' outer s, or in no orbital, as between the atoms. Most metals' empty p shells aren't projected on, so their neighbours' counts and shares take in part of that weight.", "The empty d shell of Cs isn't projected on, so the other atoms' shares take in part of that weight.", "These states are calculated without spin–orbit coupling, which would split Cs 5p.", "The remaining notes are on the crystal's structure and ground state.", "In our tests on five chlorides and bromides, the gap in r²SCAN with a U was up to 1.5 eV too narrow.", "r²SCAN+U+rVV10 can choose the wrong magnetic order, or give one to a crystal that really has none."], "values": {"filled_shells": {"Cs 5p": {"electrons_per_atom": 6.0, "centre_eV": -5.99, "lower_mark_eV": -6.1, "upper_mark_eV": -5.9}, "K 3p": {"electrons_per_atom": 6.0, "centre_eV": -11.26, "lower_mark_eV": -11.5, "upper_mark_eV": -11.2}, "Cr 3d": {"electrons_per_atom": 4.4, "centre_eV": -1.7, "lower_mark_eV": -4.0, "upper_mark_eV": 0.0}, "Cl 3p": {"electrons_per_atom": 5.6, "centre_eV": -1.25, "lower_mark_eV": -2.7, "upper_mark_eV": -0.2}}, "shares_within_0.3_eV_of_the_valence_band_top_percent": {"Cl 3p": 79, "Cr 3d": 19, "the rest": 2}, "shares_within_0.3_eV_of_the_conduction_band_bottom_percent": {"Cr 3d": 61, "Cl 3p": 31, "the rest": 8}, "shares_of_the_highest_filled_state_percent": {"Cl 3p": 52, "Cr 3d": 46, "the rest": 2}, "shares_of_the_lowest_empty_state_percent": {"Cr 3d": 62, "Cl 3p": 28, "the rest": 9}}, "structure": {"cell": {"a": 10.567}, "sites": [["Cs", "8c", 0.25, 0.25, 0.25], ["K", "4a", 0, 0, 0], ["Cr", "4b", 0.5, 0.5, 0.5], ["Cl", "24e", 0.2771, 0, 0]], "relaxed_in": "r²SCAN+U+rVV10 (U = 1 eV on Cr)", "starting_structure": "a calculated one from the Materials Project"}, "ground_state": {"method": "r²SCAN+U+rVV10", "program": "our DFT code", "energy_above_hull_meV_per_atom": 0, "magnetic_order": "antiferromagnetic"}, "notes_on_the_results": {"notes": ["The highest energy at which Cs 5p holds most of the states is −5.88 eV, and the next band begins 2.25 eV above that. The highest energy at which K 3p holds most of the states is −11.23 eV, and the next band begins 5.05 eV above that.", "The remaining notes are on the crystal's structure and ground state.", "The spins lie 7.5 Å or more apart and hardly couple, so they would be paramagnetic at all but the lowest temperatures."]}, "run_times": {"this_property": ["Our DFT code, r²SCAN+U+rVV10 single point with density of states (20 atoms, 4×4×4 k-mesh, 9×9×9 k-mesh for the density of states, spin-polarised): 96 s on 16 vCPUs (Intel Xeon)."]}}